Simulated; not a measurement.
{"formula": "KAc2Cl7", "space_group": "R-3m", "property": "relaxed structure and formation energy", "method": {"name": "r²SCAN+rVV10", "program": "dft", "known_error": "On compounds with a large volume per atom in our tests, it missed measured formation enthalpies by 0.06 eV per atom and volumes by 1.7% on average."}, "notes": ["A learned potential took the relaxation's first steps, and DFT finished it. No distortion of lower symmetry was looked for, except any that an order of spins or orbitals brings, so the crystal may be unstable against one.", "The values with spin–orbit coupling rest on a further run, with no atom moved. All the others leave it out.", "The hull is built from a list of measured and predicted phases of these elements, in the same method. Most of those were relaxed by a learned potential and then loosely by DFT, which in a few left the potential's cell as it was.", "A label such as Cl1 counts that element's sites, in the structure's order.", "The formation energy is relative to bcc K, fcc Ac and Cl₂ molecules.", "Actinium has no stable isotope, so this crystal is radioactive.", "The gap of a halide in r²SCAN+rVV10 is typically 25 to 35% too narrow, by our tests."], "structure": {"cell": {"a": 5.097, "c": 41.97}, "sites": [["K", "3a", 0, 0, 0], ["Ac", "6c", 0, 0, 0.431], ["Cl", "3b", 0, 0, 0.5], ["Cl", "6c", 0, 0, 0.0789], ["Cl", "6c", 0, 0, 0.2173], ["Cl", "6c", 0, 0, 0.3633]], "relaxed_in": "r²SCAN+rVV10", "before_relaxation": {"source": "a calculated one from the Alexandria database", "space_group": "R-3m", "cell": {"a": 5.16, "c": 42.844}, "sites": [["K", "3a", 0, 0, 0], ["Ac", "6c", 0, 0, 0.4321], ["Cl", "3b", 0, 0, 0.5], ["Cl", "6c", 0, 0, 0.0811], ["Cl", "6c", 0, 0, 0.2178], ["Cl", "6c", 0, 0, 0.3657]]}}, "values": {"formation_energy_eV_per_atom": -2.756, "energy_above_hull_meV_per_atom": 93, "cohesive_energy_eV_per_atom": 4.53, "band_gap_eV": 5.51, "gap_is_direct": false, "least_direct_gap_eV": 5.54, "density_g_per_cm3": 3.91, "volume_Å3_per_atom": 31.48, "magnetic_order": "none", "formation_energy_with_spin_orbit_eV_per_atom": -2.751, "band_gap_with_spin_orbit_eV": 5.51, "least_direct_gap_with_spin_orbit_eV": 5.53, "dimensions_of_bonding": 3, "is_polar": false, "nearest_neighbours_Å": {"Ac–Cl": 2.84, "K–Cl": 3.2}, "neighbours": {"K": "8 Cl (6 at 3.20 and 2 at 3.31 Å) [KCl₈ cube]", "Ac": "8 Cl at 2.84 to 3.05 Å [AcCl₈ cube]", "Cl1": "2 Ac at 2.90 Å (180° apart)", "Cl2": "3 Ac at 3.05 Å and 1 K at 3.31 Å", "Cl3": "3 Ac at 3.04 Å", "Cl4": "1 Ac at 2.84 Å and 3 K at 3.20 Å"}, "lowest_mixture_of_other_formulas": [{"formula": "KAcCl4", "space_group": "Pnma", "share_of_atoms": 0.6, "formation_energy_eV_per_atom": -2.773, "structure_is_by_analogy": true}, {"formula": "AcCl3", "space_group": "P6_3/m", "share_of_atoms": 0.4, "formation_energy_eV_per_atom": -2.962, "structure_is_from": "the Materials Project"}], "energy_above_that_mixture_meV_per_atom": 93}, "notes_on_the_results": {"notes": ["Through its 8 Cl, Ac shares edges with 6 Ac, and a corner with 1 Ac. That count leaves out K.", "Another structure of this formula, one built by analogy with a form of KSm₂Cl₇, in space group P2_1/c, lies 32 meV per atom below the crystal. That structure has a formation energy of −2.788 eV per atom and 28.7 Å³ per atom, and is listed with 40 atoms in its primitive cell. On its own mesh of k-points, that structure's gap is 5.3 eV in r²SCAN+rVV10.", "No moments survive from a start with parallel spins.", "The band gap is indirect, from a point near k = (0.31, 0.31, 0) to the zone-boundary point k = (0, 0.5, 1). The least direct gap lies at the zone-boundary point k = (0, 0.5, 1). Here k is in the reciprocal axes of the conventional cell."]}, "run_times": {"relaxation_and_ground_state": ["The learned potential PET-MAD, first guess at the structure, which DFT may not use (10 atoms): 7 s on 4 vCPUs (AMD EPYC).", "r²SCAN+rVV10 single point, 3 runs (10 atoms): from 23 s (25 k-points) to 67 s (49 k-points, spin-polarised) on 4 vCPUs (Intel Xeon), summing to 2.2 min.", "r²SCAN+rVV10 relaxation (10 atoms, 49 k-points, 6 steps): 2.0 min on 4 vCPUs (Intel Xeon).", "r²SCAN+rVV10 single point with band energies, 3 runs (10 atoms, 49 k-points): from 36 s (bands at 40 k-points) to 44 s (bands at 37 k-points) on 4 vCPUs (Intel Xeon), summing to 2.0 min.", "r²SCAN+rVV10+SOC single point with band energies (10 atoms, 25 k-points, bands at 9 k-points): 38 s on 16 vCPUs (Intel Xeon).", "Together these used 35 vCPU-minutes."]}}